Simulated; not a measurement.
{"subject": "Diffusion of Rh along the Σ5 (310)[001] symmetric tilt boundary of Ir (fcc)", "series": ["Solutes and the host's own atoms diffusing along the Σ5 (310)[001] symmetric tilt boundary of Ir (fcc), in which the moving element changes", "Diffusion of Rh along grain boundaries of Ir (fcc), in which the boundary changes", "Diffusion of Rh along the Σ5 (310)[001] symmetric tilt boundary of metals, in which the host changes"], "method": "Plane-wave PAW r²SCAN, at a cutoff of 570 eV, with no spin–orbit coupling, zero-point energy, tunnelling or entropy. The periodic cell has 176 sites and one defect, 9.8 Å from its images. Its size is fixed, as are the atoms at its second boundary, 13.8 Å away. The perfect crystal's cell has 108 sites, and meshes that are about as dense. A learned potential proposed the defect's forms and the hops between them, some of several atoms at once, within about 4.5 Å of the boundary. An optimiser of ours then relaxed on r²SCAN's forces the forms that might be lowest, and the forms and saddles of the lowest routes, aiming at 0.03 eV/Å, on 4 k-points and with a Gaussian smearing of 0.25 eV. Those runs had no spin. It passed by those of the host's hops that the potential, corrected by the case's DFT results, put about 0.3 eV or more under their route's top. Hops in which atoms pass from site to site in a ring round the cell were left out. Each relaxed hop was traced from end to end, in steps that move no atom by more than about 1 Å, so a short one may have no points but its ends and its top. No frequencies were calculated. Each energy is a single point on 23 k-points, with a search for lower electronic states, extrapolated from a smearing of 0.15 eV. There the program solves a few k-points and interpolates to the rest, and the search's trials take a coarser mesh. The other methods are such single points on r²SCAN's deciding structures, on 23 k-points, scaled to their own volume of Ir: PBEsol (360 eV, lengths × 0.9959) and RPBE (360 eV, lengths × 1.011). Lengths, charges and moments are r²SCAN's. A route is a chain of hops that carries Rh on without end, at least partly along the named direction, and its migration barrier is its highest point over that defect's lowest form. A guest and its vacancy or extra atom travel together, within about half the cell's width, so routes on which they part are left out. Each activation energy counts from the lowest state in its own cell, so where the boundary binds the mover it can have a higher one than the crystal and still carry more. An activation energy adds the cost of forming that defect from the lowest state of Rh in the same cell, with the host's atoms taken from or given to the perfect crystal.", "known_errors": "In random cases without a gap, a second search, twice as hard and on another potential, changed the easiest direction's value by 0.03 eV on average (2% of the mean value), and by over 0.1 eV in 4 of 32, and the other direction's by 0.02 eV on average (1% of the mean value), and by over 0.1 eV in 3 of 32. In tests, mostly of metals' grain boundaries, a new search in a cell of about twice the area changed the easiest direction's value by 0.15 eV on average (8% of the mean value), and by over 0.1 eV in 7 of 12, and the other direction's by 0.13 eV on average (6% of the mean value), and by over 0.1 eV in 3 of 11. One ordered boundary or interface at 0 K isn't a real one, which is more disordered and has many routes.", "lab_check": "This sort missed its lab check, of activation energies in metals. Differences between guests in one metal were off by 0.41 eV, or 148% of their measured size. Differences between metals' self-diffusion were off by 0.50 eV, or 54% of their measured size. Most guests' measurements are of the triple product, which includes segregation, and were compared with the route's top over the guest in the perfect crystal. The median of three of our higher-energy boundaries stood for a polycrystal. Each was taken in its easiest direction, though a real polycrystal needs the harder ones too.", "clean_boundary": {"method": "r²SCAN", "crystal": "fcc", "sigma": 5, "disorientation_deg": 36.87, "energy_J_m2": 1.66, "excess_volume_A": 0.41, "work_of_separation_J_m2": 5.01, "roomiest_hole_radius_A": 2.13, "roomiest_hole_radius_in_the_bulk_A": 1.92, "repeat_in_coincidence_cells": 1, "found_by": "A search of 1,660 trials on interatomic potentials, ranked by the learned PET-MAD, varied the grains' slide, the boundary's number of atoms and its repeat, at the crystal's composition. r²SCAN relaxed the lowest candidates, and this is the lowest of those that ended soundly, or the simplest that ties with it."}, "in_the_perfect_crystal": [{"defect": "Rh on a site", "searched": {"PET-MAD": {"starts": 5, "forms": 1}, "r²SCAN": {"forms": 1}}, "forms": [{"form": "A", "Rh": {"neighbours_A": {"Ir": [2.72, 2.72, 2.72, 2.72, 2.72, 2.72, 2.72, 2.72, 2.72, 2.72, 2.72, 2.72]}, "next_atom_beyond_those_A": 3.84, "Voronoi_volume_A3": 14.2, "from_the_nearest_Ir_site_A": 0.0, "Bader_charge_e": 0.13}, "over_the_lowest_form_eV": {"r²SCAN": 0.0}}], "lowest_form_over_the_lowest_state_of_Rh_here_eV": {"r²SCAN": 0.0, "PBEsol": 0.0, "RPBE": 0.0}}, {"defect": "Rh in place of Ir, with one Ir vacancy", "searched": {"PET-MAD": {"starts": 20, "forms": 6, "paths": 17}, "r²SCAN": {"forms": 8, "paths": 2, "further_tops_looked_at": 3}}, "forms": [{"form": "A", "Rh": {"neighbours_A": {"Ir": [2.72, 2.72, 2.72, 2.72, 2.72, 2.72, 2.72, 2.72, 2.73, 2.73, 2.74, 2.74]}, "next_atom_beyond_those_A": 3.84, "Voronoi_volume_A3": 14.3, "from_the_nearest_Ir_site_A": 0.0, "Bader_charge_e": 0.13}, "emptiest_Ir_site_before_it_was_emptied": {"neighbours_A": {"Ir": [2.72, 2.72, 2.72, 2.72, 2.72, 2.72, 2.72, 2.72, 2.72, 2.72, 2.72, 2.72]}, "next_atom_beyond_those_A": 3.84, "Voronoi_volume_A3": 14.2}, "nearest_atom_to_that_site_now_A": 2.67, "Rh_to_that_A": 4.7, "over_the_lowest_form_eV": {"r²SCAN": 0.0}}, {"form": "B", "Rh": {"neighbours_A": {"Ir": [2.72, 2.72, 2.72, 2.72, 2.72, 2.72, 2.72, 2.72, 2.72, 2.72, 2.72, 2.72]}, "next_atom_beyond_those_A": 3.84, "Voronoi_volume_A3": 14.2, "from_the_nearest_Ir_site_A": 0.0, "Bader_charge_e": 0.14}, "emptiest_Ir_site_before_it_was_emptied": {"neighbours_A": {"Ir": [2.72, 2.72, 2.72, 2.72, 2.72, 2.72, 2.72, 2.72, 2.72, 2.72, 2.72, 2.72]}, "next_atom_beyond_those_A": 3.84, "Voronoi_volume_A3": 14.2}, "nearest_atom_to_that_site_now_A": 2.68, "Rh_to_that_A": 6.66, "over_the_lowest_form_eV": {"r²SCAN": 0.02}}, {"form": "C", "Rh": {"neighbours_A": {"Ir": [2.68, 2.68, 2.68, 2.68, 2.7, 2.7, 2.74, 2.74, 2.74, 2.74, 2.77]}, "next_atom_beyond_those_A": 3.77, "Voronoi_volume_A3": 15.3, "from_the_nearest_Ir_site_A": 0.05, "Bader_charge_e": 0.14}, "emptiest_Ir_site_before_it_was_emptied": {"neighbours_A": {"Ir": [2.72, 2.72, 2.72, 2.72, 2.72, 2.72, 2.72, 2.72, 2.72, 2.72, 2.72, 2.72]}, "next_atom_beyond_those_A": 3.84, "Voronoi_volume_A3": 14.2}, "nearest_atom_to_that_site_now_A": 2.67, "Rh_to_that_A": 2.67, "over_the_lowest_form_eV": {"r²SCAN": 0.05}}, {"form": "D", "Rh": {"neighbours_A": {"Ir": [2.7, 2.7, 2.7, 2.71, 2.72, 2.72, 2.72, 2.72, 2.74, 2.74, 2.74, 2.74]}, "next_atom_beyond_those_A": 3.83, "Voronoi_volume_A3": 14.2, "from_the_nearest_Ir_site_A": 0.02, "Bader_charge_e": 0.12}, "emptiest_Ir_site_before_it_was_emptied": {"neighbours_A": {"Ir": [2.72, 2.72, 2.72, 2.72, 2.72, 2.72, 2.72, 2.72, 2.72, 2.72, 2.72, 2.72]}, "next_atom_beyond_those_A": 3.84, "Voronoi_volume_A3": 14.2}, "nearest_atom_to_that_site_now_A": 2.68, "Rh_to_that_A": 3.82, "over_the_lowest_form_eV": {"r²SCAN": 0.05}}, {"form": "E", "Rh": {"neighbours_A": {"Ir": [2.72, 2.72, 2.72, 2.72, 2.72, 2.72, 2.72, 2.72, 2.73, 2.73, 2.73, 2.73]}, "next_atom_beyond_those_A": 3.84, "Voronoi_volume_A3": 14.3, "from_the_nearest_Ir_site_A": 0.0, "Bader_charge_e": 0.14}, "emptiest_Ir_site_before_it_was_emptied": {"neighbours_A": {"Ir": [2.72, 2.72, 2.72, 2.72, 2.72, 2.72, 2.72, 2.72, 2.72, 2.72, 2.72, 2.72]}, "next_atom_beyond_those_A": 3.84, "Voronoi_volume_A3": 14.2}, "nearest_atom_to_that_site_now_A": 2.68, "Rh_to_that_A": 8.16, "over_the_lowest_form_eV": {"r²SCAN": 0.05}}], "lowest_form_over_the_lowest_state_of_Rh_here_eV": {"r²SCAN": 1.66, "PBEsol": 1.9, "RPBE": 1.57}, "main_hops": [{"hop": 1, "between_forms": ["C", "C"], "atoms_that_move_A": [["Rh", 2.61]], "Rh_at_the_top": {"neighbours_A": {"Ir": [2.49, 2.49, 2.49, 2.49, 2.92, 2.92, 2.93, 2.93]}, "next_atom_beyond_those_A": 3.58, "Voronoi_volume_A3": 17.7, "Bader_charge_e": 0.2}, "top_over_its_two_ends_eV": {"r²SCAN": [2.26, 2.26]}, "top_over_the_lowest_form_eV": {"r²SCAN": 2.31}}, {"hop": 2, "between_forms": ["C", "D"], "atoms_that_move_A": [["Ir", 2.63]], "Ir_at_the_top": {"neighbours_A": {"Ir": [2.48, 2.49, 2.49, 2.49, 2.88, 2.9, 2.93], "Rh": [2.91]}, "next_atom_beyond_those_A": 3.58, "Voronoi_volume_A3": 17.7, "Bader_charge_e": 0.08}, "top_over_its_two_ends_eV": {"r²SCAN": [2.62, 2.62]}, "top_over_the_lowest_form_eV": {"r²SCAN": 2.67}}], "lowest_route_in_any_direction": {"hops_in_a_repeat": 7, "repeat_A": 2.72, "highest_hop": 2, "migration_barrier_eV": {"r²SCAN": 2.67, "PBEsol": 2.81, "RPBE": 2.49}}}, {"defect": "Rh as an interstitial, or on a site beside an interstitial Ir atom", "not_calculated": "The learned potential put this defect's forms, and any routes that it found, over 1 eV above another's."}], "at_the_boundary": [{"defect": "Rh on a site", "searched": {"PET-MAD": {"starts": 23, "forms": 7}, "r²SCAN": {"forms": 2}}, "forms": [{"form": "A", "Rh": {"height_A": 1.04, "neighbours_A": {"Ir": [2.75, 2.75, 2.75, 2.75, 2.76, 2.77, 2.77, 2.78, 2.78, 2.78]}, "next_atom_beyond_those_A": 3.39, "Voronoi_volume_A3": 16.8, "from_the_nearest_Ir_site_A": 0.05, "Bader_charge_e": 0.15}, "over_the_lowest_form_eV": {"r²SCAN": 0.0}}, {"form": "B", "Rh": {"height_A": 4.19, "neighbours_A": {"Ir": [2.67, 2.7, 2.7, 2.7, 2.7, 2.71, 2.71, 2.72, 2.72, 2.73, 2.75, 2.76]}, "next_atom_beyond_those_A": 3.76, "Voronoi_volume_A3": 14.1, "from_the_nearest_Ir_site_A": 0.0, "Bader_charge_e": 0.11}, "over_the_lowest_form_eV": {"r²SCAN": 0.09}}], "lowest_form_over_the_lowest_state_of_Rh_here_eV": {"r²SCAN": 0.0, "PBEsol": 0.0, "RPBE": 0.0}}, {"defect": "Rh in place of Ir, with one Ir vacancy", "searched": {"PET-MAD": {"starts": 169, "forms": 206, "paths": 1154}, "r²SCAN": {"forms": 28, "paths": 22, "further_tops_looked_at": 23}}, "forms": [{"form": "A", "Rh": {"height_A": 1.03, "neighbours_A": {"Ir": [2.74, 2.75, 2.75, 2.76, 2.77, 2.77, 2.78, 2.79, 2.82, 2.82]}, "next_atom_beyond_those_A": 3.37, "Voronoi_volume_A3": 17.0, "from_the_nearest_Ir_site_A": 0.07, "Bader_charge_e": 0.15}, "emptiest_Ir_site_before_it_was_emptied": {"height_A": 4.19, "neighbours_A": {"Ir": [2.68, 2.7, 2.7, 2.7, 2.7, 2.7, 2.71, 2.72, 2.72, 2.73, 2.75, 2.75]}, "next_atom_beyond_those_A": 3.76, "Voronoi_volume_A3": 14.1}, "nearest_atom_to_that_site_now_A": 2.58, "Rh_to_that_A": 4.8, "over_the_lowest_form_eV": {"r²SCAN": 0.0}}, {"form": "B", "Rh": {"height_A": 1.03, "neighbours_A": {"Ir": [2.71, 2.72, 2.74, 2.75, 2.75, 2.76, 2.77, 2.79, 2.79]}, "next_atom_beyond_those_A": 3.33, "Voronoi_volume_A3": 17.6, "from_the_nearest_Ir_site_A": 0.07, "Bader_charge_e": 0.14}, "emptiest_Ir_site_before_it_was_emptied": {"height_A": 1.81, "neighbours_A": {"Ir": [2.5, 2.64, 2.65, 2.65, 2.67, 2.68, 2.71, 2.71, 2.74, 2.74]}, "next_atom_beyond_those_A": 3.69, "Voronoi_volume_A3": 14.9}, "nearest_atom_to_that_site_now_A": 2.31, "Rh_to_that_A": 2.73, "over_the_lowest_form_eV": {"r²SCAN": 0.32}}, {"form": "C", "Rh": {"height_A": 1.78, "neighbours_A": {"Ir": [2.46, 2.64, 2.66, 2.66, 2.67, 2.69, 2.71, 2.71, 2.72]}, "next_atom_beyond_those_A": 3.64, "Voronoi_volume_A3": 16.4, "from_the_nearest_Ir_site_A": 0.03, "Bader_charge_e": 0.12}, "emptiest_Ir_site_before_it_was_emptied": {"height_A": 1.09, "neighbours_A": {"Ir": [2.72, 2.72, 2.72, 2.74, 2.74, 2.74, 2.77, 2.77, 2.78, 2.78]}, "next_atom_beyond_those_A": 3.46, "Voronoi_volume_A3": 16.6}, "nearest_atom_to_that_site_now_A": 2.68, "Rh_to_that_A": 2.73, "over_the_lowest_form_eV": {"r²SCAN": 0.49}}, {"form": "D", "Rh": {"height_A": 0.58, "neighbours_A": {"Ir": [2.49, 2.62, 2.62, 2.64, 2.67, 2.76, 2.78, 2.8, 2.81]}, "next_atom_beyond_those_A": 3.24, "Voronoi_volume_A3": 15.4, "from_the_nearest_Ir_site_A": 0.02, "Bader_charge_e": 0.06}, "emptiest_Ir_site_before_it_was_emptied": {"height_A": 1.81, "neighbours_A": {"Ir": [2.5, 2.64, 2.65, 2.65, 2.67, 2.68, 2.71, 2.71, 2.74, 2.74]}, "next_atom_beyond_those_A": 3.69, "Voronoi_volume_A3": 14.9}, "nearest_atom_to_that_site_now_A": 2.29, "Rh_to_that_A": 4.59, "over_the_lowest_form_eV": {"r²SCAN": 0.53}}, {"form": "E", "Rh": {"height_A": 0.59, "neighbours_A": {"Ir": [2.49, 2.61, 2.63, 2.64, 2.66, 2.77, 2.78, 2.78, 2.8]}, "next_atom_beyond_those_A": 3.22, "Voronoi_volume_A3": 15.4, "from_the_nearest_Ir_site_A": 0.02, "Bader_charge_e": 0.06}, "emptiest_Ir_site_before_it_was_emptied": {"height_A": 0.59, "neighbours_A": {"Ir": [2.5, 2.63, 2.63, 2.64, 2.66, 2.77, 2.77, 2.78, 2.78]}, "next_atom_beyond_those_A": 3.26, "Voronoi_volume_A3": 15.4}, "nearest_atom_to_that_site_now_A": 2.38, "Rh_to_that_A": 3.83, "over_the_lowest_form_eV": {"r²SCAN": 1.05}}], "lowest_form_over_the_lowest_state_of_Rh_here_eV": {"r²SCAN": 1.29, "PBEsol": 1.57, "RPBE": 1.25}, "main_hops": [{"hop": 1, "between_forms": ["C", "B"], "atoms_that_move_A": [["Rh", 2.72]], "Rh_at_the_top": {"height_A": 1.37, "neighbours_A": {"Ir": [2.37, 2.51, 2.54, 2.72, 2.81, 2.85, 2.86]}, "next_atom_beyond_those_A": 3.24, "Voronoi_volume_A3": 18.4, "Bader_charge_e": 0.15}, "top_over_its_two_ends_eV": {"r²SCAN": [1.14, 1.31]}, "top_over_the_lowest_form_eV": {"r²SCAN": 1.63}}, {"hop": 2, "between_forms": ["one that isn't listed", "C"], "atoms_that_move_A": [["Ir", 2.73], ["Ir", 1.04]], "Ir_at_the_top": {"height_A": 0.56, "neighbours_A": {"Ir": [2.48, 2.54, 2.57, 2.68, 2.71, 2.86, 3.09]}, "next_atom_beyond_those_A": 3.29, "Voronoi_volume_A3": 19.1, "Bader_charge_e": 0.02}, "top_over_the_lowest_form_eV": {"r²SCAN": 1.63}}, {"hop": 3, "between_forms": ["one that isn't listed", "C"], "atoms_that_move_A": [["Ir", 2.02]], "Ir_at_the_top": {"height_A": 0.55, "neighbours_A": {"Ir": [2.48, 2.54, 2.57, 2.69, 2.7, 2.9, 3.06]}, "next_atom_beyond_those_A": 3.32, "Voronoi_volume_A3": 19.1, "Bader_charge_e": 0.02}, "top_over_the_lowest_form_eV": {"r²SCAN": 1.68}}, {"hop": 4, "between_forms": ["one that isn't listed", "one that isn't listed"], "atoms_that_move_A": [["Ir", 2.38]], "Ir_at_the_top": {"height_A": 1.17, "neighbours_A": {"Ir": [2.45, 2.48, 2.48]}, "next_atom_beyond_those_A": 2.93, "Voronoi_volume_A3": 18.6, "Bader_charge_e": 0.01}, "top_over_the_lowest_form_eV": {"r²SCAN": 1.71}}, {"hop": 5, "between_forms": ["D", "one that isn't listed"], "atoms_that_move_A": [["Ir", 1.56]], "Ir_at_the_top": {"height_A": 1.73, "neighbours_A": {"Ir": [2.44, 2.54, 2.57, 2.7, 2.74, 2.77, 2.86]}, "next_atom_beyond_those_A": 3.15, "Voronoi_volume_A3": 17.3, "Bader_charge_e": 0.06}, "top_over_the_lowest_form_eV": {"r²SCAN": 1.71}}, {"hop": 6, "between_forms": ["E", "D"], "atoms_that_move_A": [["Ir", 2.17]], "Ir_at_the_top": {"height_A": 0.55, "neighbours_A": {"Ir": [2.54, 2.55, 2.56]}, "next_atom_beyond_those_A": 2.86, "Voronoi_volume_A3": 19.4, "Bader_charge_e": 0.04}, "top_over_its_two_ends_eV": {"r²SCAN": [0.72, 1.24]}, "top_over_the_lowest_form_eV": {"r²SCAN": 1.77}}], "lowest_route_along_[001]": {"hops_in_a_repeat": 10, "repeat_A": {"[001]": 3.84, "[1-30]": 0.0}, "highest_hop": 2, "migration_barrier_eV": {"r²SCAN": 1.63, "PBEsol": 1.61, "RPBE": 1.44}}, "lowest_route_along_[1-30]": {"hops_in_a_repeat": 42, "repeat_A": {"[001]": 0.0, "[1-30]": 6.08}, "highest_hop": 6, "migration_barrier_eV": {"r²SCAN": 1.77, "PBEsol": 1.61, "RPBE": 1.56}}}, {"defect": "Rh as an interstitial, or on a site beside an interstitial Ir atom", "searched": {"PET-MAD": {"starts": 142, "forms": 98, "paths": 1277}, "r²SCAN": {"forms": 33, "paths": 23, "further_tops_looked_at": 16}}, "forms": [{"form": "A", "Rh": {"height_A": 2.72, "neighbours_A": {"Ir": [2.74, 2.75, 2.76, 2.77, 2.78, 2.85, 2.86, 2.87, 2.87, 2.88, 2.9]}, "next_atom_beyond_those_A": 3.39, "Voronoi_volume_A3": 16.9, "from_the_nearest_Ir_site_A": 0.22, "Bader_charge_e": 0.19}, "Ir_atom_farthest_off_a_site": {"height_A": 1.21, "neighbours_A": {"Ir": [2.48, 2.54, 2.55, 2.58, 2.66, 2.66, 2.8, 2.83], "Rh": [2.87]}, "next_atom_beyond_those_A": 3.18, "Voronoi_volume_A3": 15.2, "from_the_nearest_Ir_site_A": 1.48}, "Rh_to_that_A": 2.87, "host_atoms_well_off_their_sites": 4, "over_the_lowest_form_eV": {"r²SCAN": 0.0}}, {"form": "B", "Rh": {"height_A": 1.07, "neighbours_A": {"Ir": [2.72, 2.73, 2.73, 2.76, 2.77, 2.77, 2.8, 2.8, 2.81, 2.87]}, "next_atom_beyond_those_A": 3.47, "Voronoi_volume_A3": 17.1, "from_the_nearest_Ir_site_A": 0.07, "Bader_charge_e": 0.16}, "Ir_atom_farthest_off_a_site": {"height_A": 1.21, "neighbours_A": {"Ir": [2.48, 2.54, 2.56, 2.56, 2.64, 2.67, 2.82, 2.82, 2.89, 3.19]}, "next_atom_beyond_those_A": 3.53, "Voronoi_volume_A3": 15.2, "from_the_nearest_Ir_site_A": 1.48}, "Rh_to_that_A": 4.55, "host_atoms_well_off_their_sites": 4, "over_the_lowest_form_eV": {"r²SCAN": 0.02}}, {"form": "C", "Rh": {"height_A": 4.23, "neighbours_A": {"Ir": [2.65, 2.69, 2.7, 2.7, 2.7, 2.72, 2.72, 2.72, 2.72, 2.73, 2.73]}, "next_atom_beyond_those_A": 3.6, "Voronoi_volume_A3": 15.0, "from_the_nearest_Ir_site_A": 0.06, "Bader_charge_e": 0.13}, "Ir_atom_farthest_off_a_site": {"height_A": 1.23, "neighbours_A": {"Ir": [2.48, 2.53, 2.56, 2.57, 2.64, 2.67, 2.82, 2.83, 2.88]}, "next_atom_beyond_those_A": 3.2, "Voronoi_volume_A3": 15.3, "from_the_nearest_Ir_site_A": 1.47}, "Rh_to_that_A": 3.6, "host_atoms_well_off_their_sites": 4, "over_the_lowest_form_eV": {"r²SCAN": 0.03}}, {"form": "D", "Rh": {"height_A": 0.9, "neighbours_A": {"Ir": [2.41, 2.41, 2.48, 2.55, 2.6, 2.6, 2.63, 2.67]}, "next_atom_beyond_those_A": 3.25, "Voronoi_volume_A3": 14.1, "from_the_nearest_Ir_site_A": 1.57, "Bader_charge_e": 0.08}, "host_atoms_well_off_their_sites": 1, "over_the_lowest_form_eV": {"r²SCAN": 0.05}}, {"form": "E", "Rh": {"height_A": 1.2, "neighbours_A": {"Ir": [2.47, 2.54, 2.57, 2.57, 2.64, 2.65, 2.81, 2.87, 2.92, 3.15]}, "next_atom_beyond_those_A": 3.5, "Voronoi_volume_A3": 15.3, "from_the_nearest_Ir_site_A": 1.51, "Bader_charge_e": 0.1}, "host_atoms_well_off_their_sites": 3, "over_the_lowest_form_eV": {"r²SCAN": 0.05}}, {"form": "F", "Rh": {"height_A": 0.03, "neighbours_A": {"Ir": [2.55, 2.57, 2.59, 2.67, 2.68, 2.69, 2.7, 2.73, 2.74, 3.02]}, "next_atom_beyond_those_A": 3.39, "Voronoi_volume_A3": 15.3, "from_the_nearest_Ir_site_A": 1.27, "Bader_charge_e": 0.14}, "Ir_atom_farthest_off_a_site": {"height_A": 1.22, "neighbours_A": {"Ir": [2.48, 2.53, 2.57, 2.57, 2.63, 2.67, 2.81, 2.86, 2.88, 3.19]}, "next_atom_beyond_those_A": 3.54, "Voronoi_volume_A3": 15.3, "from_the_nearest_Ir_site_A": 1.48}, "Rh_to_that_A": 4.09, "host_atoms_well_off_their_sites": 3, "over_the_lowest_form_eV": {"r²SCAN": 0.1}}, {"form": "G", "Rh": {"height_A": 1.84, "neighbours_A": {"Ir": [2.58, 2.59, 2.66, 2.66, 2.67, 2.7, 2.71, 2.72, 2.73, 2.73, 2.81, 2.81]}, "next_atom_beyond_those_A": 3.72, "Voronoi_volume_A3": 13.8, "from_the_nearest_Ir_site_A": 0.04, "Bader_charge_e": 0.15}, "Ir_atom_farthest_off_a_site": {"height_A": 1.21, "neighbours_A": {"Ir": [2.48, 2.54, 2.57, 2.57, 2.64, 2.67, 2.81, 2.84, 2.88]}, "next_atom_beyond_those_A": 3.19, "Voronoi_volume_A3": 15.3, "from_the_nearest_Ir_site_A": 1.48}, "Rh_to_that_A": 4.33, "host_atoms_well_off_their_sites": 4, "over_the_lowest_form_eV": {"r²SCAN": 0.18}}, {"form": "H", "Rh": {"height_A": 1.78, "neighbours_A": {"Ir": [2.43, 2.52, 2.54, 2.56, 2.59, 2.61, 2.7, 2.73, 2.92, 3.02]}, "next_atom_beyond_those_A": 3.49, "Voronoi_volume_A3": 14.3, "from_the_nearest_Ir_site_A": 0.36, "Bader_charge_e": 0.12}, "Ir_atom_farthest_off_a_site": {"height_A": 0.19, "neighbours_A": {"Ir": [2.38, 2.54, 2.54, 2.58, 2.6, 2.61, 2.61, 2.79, 2.8, 2.98]}, "next_atom_beyond_those_A": 3.55, "Voronoi_volume_A3": 14.0, "from_the_nearest_Ir_site_A": 1.51}, "Rh_to_that_A": 4.06, "host_atoms_well_off_their_sites": 2, "over_the_lowest_form_eV": {"r²SCAN": 0.26}}, {"form": "I", "Rh": {"height_A": 1.84, "neighbours_A": {"Ir": [2.53, 2.59, 2.63, 2.68, 2.68, 2.68, 2.7, 2.7, 2.7, 2.78, 2.87]}, "next_atom_beyond_those_A": 3.72, "Voronoi_volume_A3": 14.4, "from_the_nearest_Ir_site_A": 0.09, "Bader_charge_e": 0.12}, "Ir_atom_farthest_off_a_site": {"height_A": 0.22, "neighbours_A": {"Ir": [2.37, 2.54, 2.55, 2.56, 2.59, 2.6, 2.8, 2.81, 3.01], "Rh": [2.59]}, "next_atom_beyond_those_A": 3.52, "Voronoi_volume_A3": 13.9, "from_the_nearest_Ir_site_A": 1.55}, "Rh_to_that_A": 2.59, "host_atoms_well_off_their_sites": 2, "over_the_lowest_form_eV": {"r²SCAN": 0.28}}], "lowest_form_over_the_lowest_state_of_Rh_here_eV": {"r²SCAN": 1.69, "PBEsol": 1.74, "RPBE": 1.53}, "main_hops": [{"hop": 1, "between_forms": ["one that isn't listed", "F"], "atoms_that_move_A": [["Ir", 1.47], ["Ir", 1.43], ["Ir", 1.32], ["Rh", 1.31], ["Ir", 0.82]], "Rh_at_the_top": {"height_A": 1.11, "neighbours_A": {"Ir": [2.64, 2.67, 2.7, 2.71, 2.71, 2.72, 2.74, 2.75, 2.76, 2.77]}, "next_atom_beyond_those_A": 3.53, "Voronoi_volume_A3": 16.0, "Bader_charge_e": 0.13}, "top_over_the_lowest_form_eV": {"r²SCAN": 0.53}}, {"hop": 2, "between_forms": ["one that isn't listed", "one that isn't listed"], "atoms_that_move_A": [["Ir", 1.35], ["Ir", 1.24]], "Ir_at_the_top": {"height_A": 0.49, "neighbours_A": {"Ir": [2.55, 2.6, 2.65, 2.71, 2.74, 2.78, 2.99, 3.03, 3.07, 3.09, 3.12, 3.16, 3.17]}, "next_atom_beyond_those_A": 3.55, "Voronoi_volume_A3": 16.3, "Bader_charge_e": 0.05}, "top_over_the_lowest_form_eV": {"r²SCAN": 0.53}}, {"hop": 3, "between_forms": ["F", "D"], "atoms_that_move_A": [["Ir", 1.61], ["Ir", 1.49], ["Ir", 1.4], ["Ir", 1.37], ["Rh", 1.23]], "Rh_at_the_top": {"height_A": 0.26, "neighbours_A": {"Ir": [2.38, 2.52, 2.52, 2.57, 2.58, 2.61, 2.63, 2.87, 2.87, 2.88]}, "next_atom_beyond_those_A": 3.43, "Voronoi_volume_A3": 13.9, "Bader_charge_e": 0.08}, "top_over_its_two_ends_eV": {"r²SCAN": [0.47, 0.52]}, "top_over_the_lowest_form_eV": {"r²SCAN": 0.57}}, {"hop": 4, "between_forms": ["I", "one that isn't listed"], "atoms_that_move_A": [["Ir", 1.22], ["Ir", 0.86]], "Ir_at_the_top": {"height_A": 0.5, "neighbours_A": {"Ir": [2.58, 2.59, 2.61, 2.71, 2.84, 2.85, 2.97, 2.97, 3.04, 3.04, 3.09, 3.1]}, "next_atom_beyond_those_A": 3.3, "Voronoi_volume_A3": 16.4, "Bader_charge_e": 0.01}, "top_over_the_lowest_form_eV": {"r²SCAN": 0.59}}, {"hop": 5, "between_forms": ["E", "H"], "atoms_that_move_A": [["Ir", 1.34], ["Rh", 1.24]], "Rh_at_the_top": {"height_A": 1.54, "neighbours_A": {"Ir": [2.47, 2.49, 2.49, 2.49, 2.56, 2.7, 2.76, 3.0, 3.07]}, "next_atom_beyond_those_A": 3.19, "Voronoi_volume_A3": 14.9, "Bader_charge_e": 0.1}, "top_over_its_two_ends_eV": {"r²SCAN": [0.56, 0.35]}, "top_over_the_lowest_form_eV": {"r²SCAN": 0.61}}, {"hop": 6, "between_forms": ["G", "I"], "atoms_that_move_A": [["Ir", 1.33], ["Ir", 1.23]], "Ir_at_the_top": {"height_A": 0.49, "neighbours_A": {"Ir": [2.55, 2.6, 2.66, 2.7, 2.74, 2.79, 3.0, 3.01, 3.07, 3.1, 3.11, 3.15], "Rh": [3.18]}, "next_atom_beyond_those_A": 3.55, "Voronoi_volume_A3": 16.4, "Bader_charge_e": 0.04}, "top_over_its_two_ends_eV": {"r²SCAN": [0.45, 0.34]}, "top_over_the_lowest_form_eV": {"r²SCAN": 0.62}}], "lowest_route_along_[001]": {"hops_in_a_repeat": 10, "repeat_A": {"[001]": 3.84, "[1-30]": 0.0}, "highest_hop": 6, "migration_barrier_eV": {"r²SCAN": 0.62, "PBEsol": 0.57, "RPBE": 0.58}}, "lowest_route_along_[1-30]": {"hops_in_a_repeat": 12, "repeat_A": {"[001]": 0.0, "[1-30]": 6.08}, "highest_hop": 3, "migration_barrier_eV": {"r²SCAN": 0.57, "PBEsol": 0.51, "RPBE": 0.54}}}], "result": {"in the perfect crystal": {"carried_in_r²SCAN_by": "Rh in place of Ir, with one Ir vacancy", "activation_energy_eV": {"r²SCAN": 4.33, "PBEsol": 4.71, "RPBE": 4.06}}, "along [001]": {"carried_in_r²SCAN_by": "Rh as an interstitial, or on a site beside an interstitial Ir atom", "activation_energy_eV": {"r²SCAN": 2.31, "PBEsol": 2.31, "RPBE": 2.11}}, "along [1-30]": {"carried_in_r²SCAN_by": "Rh as an interstitial, or on a site beside an interstitial Ir atom", "activation_energy_eV": {"r²SCAN": 2.26, "PBEsol": 2.25, "RPBE": 2.07}}, "segregation_energy_eV_negative_if_bound": {"r²SCAN": -0.16, "PBEsol": -0.13, "RPBE": -0.16}, "easiest_top_over_the_lowest_state_in_the_perfect_crystal_eV": {"r²SCAN": 2.1, "PBEsol": 2.11, "RPBE": 1.91}, "easiest_direction_less_the_perfect_crystal_eV": {"r²SCAN": -2.07, "PBEsol": -2.46, "RPBE": -1.99}, "agreement": "The methods agree on the sign. In r²SCAN, PBEsol and RPBE the activation energy is lower along the boundary. They span 0.47 eV, or 19% of the largest.", "with_the_segregation_energy_counted": {"about": "That difference plus the segregation energy is the change in the activation energy of the flux of Rh, while it's dilute and in equilibrium with the perfect crystal. A strongly bound one soon fills its sites, and then gains less.", "easiest_direction_less_the_perfect_crystal_eV": {"r²SCAN": -2.23, "PBEsol": -2.59, "RPBE": -2.16}, "agreement": "The methods agree on the sign. In r²SCAN, PBEsol and RPBE that flux has a lower activation energy along the boundary. They span 0.43 eV, or 17% of the largest."}, "log10_rates": {"about": "The common logarithm of (kT/h) exp(−E/kT), per second, with that activation energy as E. The prefactor is assumed, and entropies and correlation are left out, so it may be off by a few powers of ten.", "at_100_C": {"easiest direction": {"r²SCAN": -17.6, "PBEsol": -17.5, "RPBE": -15.1, "spread": 2.5}, "perfect crystal": {"r²SCAN": -45.6, "PBEsol": -50.7, "RPBE": -41.9, "spread": 8.8}}, "at_400_C": {"easiest direction": {"r²SCAN": -3.8, "PBEsol": -3.7, "RPBE": -2.4, "spread": 1.4}, "perfect crystal": {"r²SCAN": -19.3, "PBEsol": -22.1, "RPBE": -17.2, "spread": 4.9}}}}, "structures": {"of": "Rh as an interstitial, or on a site beside an interstitial Ir atom, at the boundary, relaxed in r²SCAN", "cell_A": [[7.69, 6.0794, 0.0], [-7.69, 6.0794, 0.0], [0.0, 0.0, 27.5599]], "boundary_at_z_A": 13.78, "symbols": "Ir Ir Ir Ir Ir Ir Ir Ir Ir Ir Ir Ir Ir Ir Ir Ir Ir Ir Ir Ir Ir Ir Ir Ir Ir Ir Ir Ir Ir Ir Ir Ir Ir Ir Ir Ir Ir Ir Ir Ir Ir Ir Ir Ir Ir Ir Ir Ir Ir Ir Ir Ir Ir Ir Ir Ir Ir Ir Ir Ir Ir Ir Ir Ir Ir Ir Ir Ir Ir Ir Ir Ir Ir Ir Ir Ir Ir Ir Ir Ir Ir Ir Ir Ir Ir Ir Ir Ir Ir Ir Ir Ir Ir Ir Ir Ir Ir Ir Ir Ir Ir Ir Ir Ir Ir Ir Ir Ir Ir Ir Ir Ir Ir Ir Ir Ir Ir Ir Ir Ir Ir Ir Ir Ir Ir Ir Ir Ir Ir Ir Ir Ir Ir Ir Ir Ir Ir Ir Ir Ir Ir Ir Ir Ir Ir Ir Ir Ir Ir Ir Ir Ir Ir Ir Ir Ir Ir Ir Ir Ir Ir Ir Ir Ir Ir Ir Ir Ir Ir Ir Ir Ir Ir Ir Ir Ir Rh", "lowest_form_A": [[-0.96, 8.61, 0.59], [-2.88, 6.67, 1.09], [-0.96, 10.94, 1.81], [-0.96, 7.9, 25.75], [-2.88, 9.71, 26.47], [-0.96, 11.64, 26.97], [2.88, 2.53, 0.59], [0.96, 0.59, 1.09], [2.88, 4.87, 1.81], [2.88, 1.83, 25.75], [0.96, 3.63, 26.47], [2.88, 5.57, 26.97], [2.88, 8.61, 0.59], [0.96, 6.67, 1.09], [2.88, 10.94, 1.81], [2.88, 7.9, 25.75], [0.96, 9.71, 26.47], [2.88, 11.64, 26.97], [6.73, 8.61, 0.59], [4.81, 6.67, 1.09], [6.73, 10.94, 1.81], [6.73, 7.9, 25.75], [4.81, 9.71, 26.47], [6.73, 11.64, 26.97], [-2.88, 9.1, 2.3], [-0.96, 7.3, 2.9], [-2.88, 11.53, 3.53], [-0.97, 9.71, 4.16], [-2.88, 7.9, 4.74], [-0.97, 12.15, 5.34], [-2.88, 10.33, 5.95], [-0.95, 8.49, 6.56], [-2.89, 6.7, 7.17], [-0.98, 10.93, 7.78], [-2.89, 9.12, 8.38], [-0.95, 7.28, 8.96], [-2.88, 11.58, 9.61], [-0.96, 9.7, 10.19], [-2.89, 7.81, 10.8], [-0.95, 6.12, 11.32], [-2.89, 10.22, 11.89], [-0.96, 8.47, 12.65], [-2.89, 6.42, 13.11], [-2.88, 9.64, 14.35], [-0.97, 11.54, 14.92], [-2.89, 7.29, 15.55], [-0.98, 9.11, 16.13], [-2.89, 10.92, 16.73], [-0.97, 6.69, 17.35], [-2.88, 8.5, 17.97], [-0.97, 10.33, 18.56], [-2.89, 6.08, 19.2], [-0.97, 7.9, 19.79], [-2.89, 9.74, 20.4], [-0.96, 11.53, 20.97], [-2.88, 7.31, 21.62], [-0.96, 9.11, 22.22], [-2.88, 10.94, 22.81], [-0.96, 6.68, 23.4], [-2.88, 8.49, 24.04], [-0.96, 10.34, 24.65], [-2.88, 12.14, 25.25], [0.96, 3.02, 2.3], [2.88, 1.22, 2.9], [0.96, 5.45, 3.53], [2.88, 3.63, 4.16], [0.96, 1.82, 4.74], [2.89, 6.07, 5.34], [0.97, 4.25, 5.95], [2.87, 2.42, 6.56], [0.94, 0.61, 7.16], [2.9, 4.85, 7.78], [0.97, 3.02, 8.37], [2.87, 1.2, 8.96], [0.98, 5.45, 9.54], [2.88, 3.62, 10.18], [0.93, 1.77, 10.84], [3.48, -2.1, 12.57], [1.01, 4.19, 11.92], [2.88, 2.39, 12.65], [1.07, 0.38, 13.17], [1.03, 3.6, 14.38], [2.88, 5.46, 14.92], [0.98, 1.23, 15.57], [2.9, 3.03, 16.13], [0.96, 4.87, 16.74], [2.89, 0.61, 17.35], [0.98, 2.43, 18.0], [2.89, 4.25, 18.56], [0.97, 0.0, 19.18], [2.89, 1.82, 19.79], [0.96, 3.66, 20.4], [2.88, 5.45, 20.97], [0.96, 1.22, 21.6], [2.88, 3.03, 22.22], [0.96, 4.86, 22.82], [2.88, 0.6, 23.39], [0.96, 2.41, 24.03], [2.88, 4.26, 24.65], [0.96, 6.06, 25.25], [0.96, 9.1, 2.3], [2.88, 7.3, 2.9], [0.96, 11.53, 3.53], [2.88, 9.71, 4.18], [0.96, 7.9, 4.74], [2.88, 12.15, 5.34], [0.95, 10.33, 5.95], [2.89, 8.48, 6.59], [0.98, 6.69, 7.16], [2.88, 10.93, 7.75], [0.95, 9.1, 8.38], [2.9, 7.29, 9.04], [0.94, 11.53, 9.54], [2.86, 9.73, 10.13], [0.99, 7.85, 10.84], [2.87, 6.06, 11.43], [0.9, 10.27, 11.92], [2.86, 7.9, 13.83], [0.85, 6.46, 13.17], [0.88, 9.68, 14.38], [2.89, 11.56, 14.86], [0.93, 7.31, 15.57], [2.81, 9.15, 16.18], [0.96, 10.94, 16.74], [2.87, 6.7, 17.36], [0.94, 8.51, 18.0], [2.88, 10.34, 18.59], [0.94, 6.08, 19.18], [2.88, 7.9, 19.78], [0.96, 9.74, 20.4], [2.88, 11.54, 21.0], [0.96, 7.3, 21.6], [2.88, 9.11, 22.22], [0.96, 10.94, 22.82], [2.88, 6.68, 23.38], [0.96, 8.49, 24.03], [2.88, 10.34, 24.66], [0.96, 12.14, 25.25], [4.81, 9.1, 2.31], [6.73, 7.3, 2.9], [4.8, 11.52, 3.54], [6.73, 9.71, 4.18], [4.8, 7.9, 4.74], [6.74, 12.15, 5.34], [4.8, 10.32, 5.96], [6.72, 8.48, 6.58], [4.8, 6.68, 7.17], [6.73, 10.93, 7.75], [4.8, 9.12, 8.43], [6.71, 7.29, 9.04], [4.8, 11.52, 9.53], [6.75, 9.72, 10.13], [-4.82, 6.12, 11.32], [6.73, 6.06, 11.44], [6.13, 10.06, 12.58], [6.74, 7.9, 13.83], [4.8, 6.3, 13.2], [4.8, 9.65, 14.62], [6.72, 11.56, 14.86], [4.8, 7.26, 15.61], [6.8, 9.15, 16.18], [4.8, 10.96, 16.8], [6.73, 6.7, 17.36], [4.8, 8.52, 18.0], [6.73, 10.34, 18.59], [4.8, 6.08, 19.16], [6.73, 7.9, 19.78], [4.8, 9.74, 20.41], [6.72, 11.54, 21.0], [4.8, 7.29, 21.6], [6.73, 9.11, 22.22], [4.81, 10.95, 22.82], [6.73, 6.68, 23.38], [4.8, 8.49, 24.03], [6.73, 10.34, 24.66], [4.81, 12.14, 25.26], [4.8, 8.01, 11.06]], "top_of_the_easiest_route_A": [[-0.96, 8.61, 0.59], [-2.88, 6.67, 1.09], [-0.96, 10.94, 1.81], [-0.96, 7.9, 25.75], [-2.88, 9.71, 26.47], [-0.96, 11.64, 26.97], [2.88, 2.53, 0.59], [0.96, 0.59, 1.09], [2.88, 4.87, 1.81], [2.88, 1.83, 25.75], [0.96, 3.63, 26.47], [2.88, 5.57, 26.97], [2.88, 8.61, 0.59], [0.96, 6.67, 1.09], [2.88, 10.94, 1.81], [2.88, 7.9, 25.75], [0.96, 9.71, 26.47], [2.88, 11.64, 26.97], [6.73, 8.61, 0.59], [4.81, 6.67, 1.09], [6.73, 10.94, 1.81], [6.73, 7.9, 25.75], [4.81, 9.71, 26.47], [6.73, 11.64, 26.97], [-2.88, 9.11, 2.31], [-0.96, 7.31, 2.91], [-2.88, 11.55, 3.53], [-0.96, 9.74, 4.18], [-2.88, 7.93, 4.74], [-0.97, 12.18, 5.35], [-2.89, 10.36, 5.96], [-0.95, 8.54, 6.59], [-2.87, 6.75, 7.16], [-0.98, 10.98, 7.79], [-2.9, 9.17, 8.39], [-0.95, 7.35, 8.99], [-2.91, 11.62, 9.61], [-1.0, 9.78, 10.2], [-2.9, 7.93, 10.82], [-0.96, 6.2, 11.37], [-2.88, 10.34, 11.98], [-0.96, 8.55, 12.63], [-2.86, 6.67, 13.2], [-2.78, 9.44, 14.37], [-0.95, 11.47, 14.93], [-2.89, 7.18, 15.64], [-0.96, 9.03, 16.17], [-2.93, 10.87, 16.66], [-0.97, 6.62, 17.37], [-2.9, 8.45, 17.98], [-0.98, 10.28, 18.56], [-2.9, 6.02, 19.18], [-0.97, 7.84, 19.78], [-2.89, 9.7, 20.4], [-0.97, 11.5, 20.98], [-2.88, 7.26, 21.6], [-0.96, 9.08, 22.22], [-2.88, 10.92, 22.81], [-0.96, 6.66, 23.39], [-2.88, 8.47, 24.03], [-0.96, 10.33, 24.66], [-2.88, 12.13, 25.25], [0.96, 3.03, 2.31], [2.88, 1.23, 2.9], [0.96, 5.47, 3.53], [2.88, 3.66, 4.18], [0.96, 1.85, 4.74], [2.88, 6.1, 5.35], [0.96, 4.28, 5.96], [2.88, 2.45, 6.58], [0.94, 0.67, 7.16], [2.88, 4.9, 7.8], [0.97, 3.09, 8.39], [2.88, 1.26, 9.0], [0.98, 5.54, 9.61], [2.88, 3.7, 10.23], [0.97, 1.85, 10.82], [2.88, -2.67, 12.64], [0.95, 4.26, 11.98], [2.88, 2.48, 12.67], [0.93, 0.59, 13.19], [0.85, 3.36, 14.37], [2.88, 4.97, 14.28], [0.96, 1.1, 15.64], [2.88, 2.96, 16.1], [1.0, 4.79, 16.65], [2.88, 0.54, 17.35], [0.98, 2.37, 17.98], [2.88, 4.2, 18.52], [0.97, -0.06, 19.18], [2.88, 1.77, 19.78], [0.96, 3.62, 20.39], [2.88, 5.41, 20.96], [0.96, 1.18, 21.6], [2.88, 3.0, 22.21], [0.96, 4.84, 22.81], [2.88, 0.58, 23.39], [0.96, 2.39, 24.03], [2.88, 4.25, 24.65], [0.96, 6.05, 25.25], [0.96, 9.11, 2.31], [2.88, 7.31, 2.91], [0.96, 11.54, 3.53], [2.88, 9.74, 4.18], [0.96, 7.93, 4.75], [2.88, 12.19, 5.34], [0.96, 10.37, 5.97], [2.88, 8.52, 6.59], [0.96, 6.73, 7.17], [2.88, 11.0, 7.75], [0.96, 9.17, 8.41], [2.88, 7.33, 9.04], [0.97, 11.6, 9.56], [2.88, 9.81, 10.11], [1.05, 8.0, 10.93], [2.88, 6.13, 11.54], [0.72, 10.47, 11.98], [-4.81, 6.14, 11.45], [0.74, 6.52, 13.21], [0.89, 9.61, 14.4], [2.88, 11.48, 14.81], [0.88, 7.22, 15.63], [2.88, 9.09, 16.18], [0.97, 10.86, 16.75], [2.88, 6.65, 17.35], [0.96, 8.45, 18.01], [2.88, 10.27, 18.59], [0.97, 6.02, 19.15], [2.88, 7.84, 19.79], [0.94, 9.7, 20.4], [2.88, 11.5, 21.0], [0.96, 7.26, 21.6], [2.88, 9.08, 22.2], [0.96, 10.92, 22.82], [2.88, 6.65, 23.38], [0.96, 8.47, 24.02], [2.88, 10.32, 24.65], [0.96, 12.13, 25.25], [4.8, 9.1, 2.31], [6.73, 7.31, 2.91], [4.81, 11.54, 3.53], [6.73, 9.74, 4.18], [4.8, 7.93, 4.75], [6.73, 12.18, 5.35], [4.81, 10.37, 5.97], [6.72, 8.54, 6.59], [4.8, 6.73, 7.17], [6.74, 10.98, 7.79], [4.8, 9.17, 8.41], [6.71, 7.35, 8.99], [4.8, 11.6, 9.55], [6.76, 9.78, 10.2], [4.71, 7.99, 10.93], [6.72, 6.2, 11.37], [5.04, 10.47, 11.98], [6.72, 8.55, 12.63], [5.02, 6.52, 13.21], [4.87, 9.61, 14.4], [6.71, 11.47, 14.93], [4.88, 7.22, 15.63], [6.72, 9.04, 16.17], [4.79, 10.86, 16.75], [6.74, 6.62, 17.37], [4.8, 8.45, 18.01], [6.74, 10.28, 18.56], [4.8, 6.02, 19.15], [6.74, 7.84, 19.78], [4.82, 9.7, 20.4], [6.73, 11.5, 20.98], [4.81, 7.26, 21.6], [6.73, 9.08, 22.22], [4.81, 10.92, 22.82], [6.73, 6.66, 23.38], [4.81, 8.47, 24.02], [6.73, 10.33, 24.66], [4.81, 12.13, 25.25], [2.88, 7.57, 14.04]]}, "run_times": ["search for forms and paths on the learned potential PET-MAD, 31 runs (107 to 177 atoms): 2 to 2,254 s each on 8 vCPUs (AMD EPYC, AMD EPYC 9755, Intel Xeon).", "search for forms and paths on the learned potential PET-MAD, 3 runs (175 to 177 atoms): 51 to 10,898 s each on 16 vCPUs (AMD EPYC, AMD EPYC 9755).", "force constants on the learned potential PET-MAD, from which DFT's optimiser starts, 42 runs (175 to 177 atoms): 53 to 324 s each on 8 vCPUs (AMD EPYC, AMD EPYC 9755, Intel Xeon).", "r²SCAN relaxations of forms, paths and saddles in the DFT code, 48 runs (175 to 177 atoms): 27 to 234 s each on one H100.", "r²SCAN single point, with a search for lower electronic states, in the DFT code, 36 runs (107 to 177 atoms): 42 to 83 s each on one H100.", "PBEsol stresses of the perfect crystal, for its lattice, in the DFT code (1 atoms): 5 s on 16 vCPUs (AMD EPYC).", "PBEsol single point, with a search for lower electronic states, in the DFT code, 12 runs (175 to 177 atoms): 27 to 36 s each on one H100.", "RPBE stresses of the perfect crystal, for its lattice, in the DFT code (1 atoms): 5 s on 16 vCPUs (AMD EPYC).", "RPBE single point, with a search for lower electronic states, in the DFT code, 12 runs (175 to 177 atoms): 28 to 38 s each on one H100.", "r²SCAN single point, with a search for lower electronic states, in the DFT code, 2 runs (108 to 176 atoms): 49 to 62 s each on one H200.", "r²SCAN relaxations of forms, paths and saddles in the DFT code, 10 runs (107 to 108 atoms): 342 to 1,421 s each on 8 vCPUs (AMD EPYC 9755).", "PBEsol single point, with a search for lower electronic states, in the DFT code, 5 runs (107 to 108 atoms): 206 to 342 s each on 8 vCPUs (AMD EPYC, AMD EPYC 9755).", "RPBE single point, with a search for lower electronic states, in the DFT code, 5 runs (107 to 108 atoms): 249 to 523 s each on 8 vCPUs (AMD EPYC, AMD EPYC 9755)."]}